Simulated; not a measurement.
{"formula": "AgCdInSe3", "space_group": "Cm", "property": "self-trapping of a carrier as a small polaron", "of": {"carrier": "electron"}, "method": {"name": "r²SCAN+rVV10 supercell at one k-point, searched from several distortions in PBEsol, with the carrier's self-interaction avoided by taking its energy from an orbital of the distorted, neutral cell and its forces from a run with a twentieth of it, and corrected for the cell's size", "program": "VASP 6.6.1, with our DFT code for the permittivities, and pydefect 0.10.1 for the correction", "known_error": "In 34 cases in oxides and halides, of which only three were free holes, it agreed with measurement on whether a carrier traps itself."}, "notes": ["A starting distortion around a single atom was calculated for In, and for no other element.", "Only a few of the crystal's bonds and sites were distorted, so a trap elsewhere isn't ruled out.", "The remaining notes are on the crystal's structure and ground state.", "r²SCAN+rVV10 puts Cu's and Ag's filled d levels too high, so such a compound's gap is typically 0.6 to 1.1 eV too narrow, and can close."], "values": {"trapping_energy_eV": 0.0}, "structure": {"cell": {"a": 14.222, "b": 4.262, "c": 6.125, "beta": 115.62}, "sites": [["Ag", "2a", 0, 0, 0], ["Cd", "2a", 0.3344, 0, 0.3319], ["In", "2a", 0.6626, 0, 0.6458], ["Se", "2a", 0.1652, 0, 0.9042], ["Se", "2a", 0.4988, 0, 0.2459], ["Se", "2a", 0.831, 0, 0.5826]], "relaxed_in": "r²SCAN+rVV10", "starting_structure": "a calculated one, made by putting other elements into a structure from the Materials Project or the Crystallography Open Database and relaxing it with the learned potential PET-OMat"}, "ground_state": {"method": "r²SCAN+rVV10", "program": "our DFT code", "energy_above_hull_meV_per_atom": 14, "magnetic_order": "none"}, "notes_on_the_results": {"notes": ["The supercell has 48 atoms, and its images lie 10.5 Å apart. In that cell, at one mean-value k-point, away from Γ, VASP relaxed two starting distortions with PBEsol, in which none bound the electron, and then the likeliest that hadn't stayed localised with r²SCAN+rVV10. In r²SCAN+rVV10, at that k-point, the undistorted cell's lowest empty orbital is 60% on Se, 23% on In, 9% on Ag and 8% on Cd, counting only what lies within spheres about the atoms, which would miss much of it if it is s-like.", "No self-trapped electron was found. Held on and around one In (one with 4 Se neighbours), it costs 1.4 eV more than a free one in PBEsol. From the likeliest other starting structure it spread too far to count as localised in both functionals, even when the forces that it exerts on the atoms were artificially increased. So the trapping energy is given as 0. A large polaron, wider than the cell, isn't ruled out."]}, "run_times": {"this_property": ["Our DFT code, r²SCAN single point, 2 runs (6 atoms): 9 s (60 k-points) and 12 s (243 k-points) on 4 vCPUs.", "Our DFT code, r²SCAN single point with band energies, 3 runs (6 atoms, 135 k-points): from 10 s (bands at 5 k-points) to 32 s (bands at 205 k-points) on 4 vCPUs, summing to 61 s.", "Our DFT code, r²SCAN DFPT permittivity and Born charges with their ground state (6 atoms, 48 k-points): 3.6 min on 4 vCPUs (AMD EPYC).", "Our DFT code, r²SCAN DFPT Γ-point phonons with their ground state (6 atoms, 48 k-points): 4.3 min on 16 vCPUs (AMD EPYC).", "pydefect, finite-size charge corrections: 3 s on 4 vCPUs (AMD EPYC)."]}}